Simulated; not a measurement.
{"formula": "Pd2AuZn3", "space_group": "P4/mmm", "property": "Mössbauer parameters", "of": {"nucleus": "197Au"}, "method": {"name": "r²SCAN", "program": "dft", "known_error": "Those of linear gold(I) were 11 to 38% too small, and those of square-planar gold(III) up to 1.9 mm/s off, most of all where the measured one is near zero."}, "notes": ["Spin–orbit coupling is left out, which can move the gradients at and beside Au. In our tests it moved some heavy elements' by next to nothing, and Bi's in Bi₂Se₃ by over half."], "structure": {"cell": {"a": 2.934, "c": 10.111}, "sites": [["Pd", "2g", 0, 0, 0.3396], ["Au", "1a", 0, 0, 0], ["Zn", "1d", 0.5, 0.5, 0.5], ["Zn", "2h", 0.5, 0.5, 0.1788]], "relaxed_in": "r²SCAN", "starting_structure": "a calculated one from the Alexandria database"}, "values": {"sites": {"Au": {"isomer_shift_mm_per_s": null, "quadrupole_splitting_mm_per_s": 0.82, "Vzz_1e21_V_per_m2": 7.76, "asymmetry": 0, "Vzz_axis": "along c"}}}, "ground_state": {"method": "r²SCAN", "program": "dft", "energy_above_hull_meV_per_atom": 12, "magnetic_order": "none"}, "notes_on_the_results": {"notes": ["The parameters are for atoms at rest. Velocities are for the γ ray of 77.3 keV. The splitting has the sign of eQVzz, for the ground level's tabulated quadrupole moment Q of +547 mb (Stone, IAEA, INDC(NDS)-0833, 2021).", "At Au the isomer shift comes out as +2.15 mm/s.", "By Löwdin's projections in the DFT code, Au's d orbitals hold 9.78 electrons, and dxy + dx²−y² − (dxz + dyz)/2 − dz² is −0.01, with z along the axis of Vzz. These counts move charge from anions to cations, so they compare only between sites with like neighbours, and to about 0.03 electron. A positive imbalance makes Vzz more positive, but uneven p orbitals, which aren't counted, often outweigh it.", "The isomer shift is against a source in Pt, from the density at the nucleus by a straight line that is fitted to the measured shifts of 12 sites. It misses those by nearly a fifth of their range, so the shift isn't given as a value."]}, "run_times": {"this_property": ["r²SCAN single point with electric field gradients (6 atoms, 4,500 k-points): 55 s on 4 vCPUs (Intel Xeon).", "r²SCAN single point with electric field gradients on a coarser k-mesh as a check (6 atoms, 2,250 k-points): 15 s on 4 vCPUs (Intel Xeon).", "r²SCAN single point (6 atoms, 972 k-points): 18 s on 4 vCPUs (AMD EPYC).", "Together these used 5.9 vCPU-minutes."]}}